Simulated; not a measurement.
{"formula": "Pt2Au2Zn3", "space_group": "C2/m", "property": "plasma frequency and Fermi velocity", "method": {"name": "r²SCAN", "program": "The DFT code and BoltzTraP2 26.3.1", "known_error": "In our tests on 28 metals, its plasma frequencies missed the measured ones by 13% in the median and were mostly too high, most of all in the magnets Fe and FeSn, at 1.7 and 2.6 times the measured."}, "notes": ["BoltzTraP2 interpolated the bands from 1398 irreducible k-points. The sums over the Fermi surface are at 300 K, without spin–orbit coupling. The plasma frequency is Drude's, unscreened. All electrons are taken to have one mean free path λ, which isn't calculated. Correlations that make electrons heavier are left out."], "values": {"plasma_frequency_eV": 6.64, "rms_fermi_velocity_1e5_m_per_s": 10.5, "resistivity_times_mean_free_path_1e-16_ohm_m2": 12.2, "lowest_plasma_frequency_eV": 6.1, "highest_plasma_frequency_eV": 7.17, "resistivity_times_mean_free_path_along_best_axis_1e-16_ohm_m2": 10.2, "resistivity_times_mean_free_path_along_worst_axis_1e-16_ohm_m2": 14.7}, "structure": {"cell": {"a": 8.108, "b": 4.098, "c": 7.564, "beta": 116.27}, "sites": [["Pt", "4i", 0.2153, 0, 0.3694], ["Au", "4i", 0.2526, 0, 0.8656], ["Zn", "2a", 0, 0, 0], ["Zn", "4i", 0.494, 0, 0.2962]], "relaxed_in": "r²SCAN", "starting_structure": "a calculated one from the Alexandria database"}, "ground_state": {"method": "r²SCAN", "program": "dft", "energy_above_hull_meV_per_atom": 99, "magnetic_order": "none"}, "notes_on_the_results": {"notes": ["The plasma frequency is 7.17 eV normal to the bc plane, 6.61 along b and 6.10 along c, with a root mean square of 6.64. On their own k-mesh, these sums have 0.25 states per eV and atom at the Fermi level.", "The resistivity times λ is 10.2 × 10⁻¹⁶ Ω m² normal to the bc plane, 12.6 along b and 14.7 along c, with a harmonic mean of 12.2."]}, "run_times": {"this_property": ["r²SCAN single point with band energies, 5 runs (7 atoms, 400 k-points): from 12 s (bands at 320 k-points) to 29 s (bands at 1,398 k-points) on 16 vCPUs, summing to 98 s.", "BoltzTraP2, band interpolation and Boltzmann transport, 3 runs (7 atoms, 4 bands): from 10 s (204 irreducible k-points) to 14 s (1,398 irreducible k-points) on 4 vCPUs (AMD EPYC), summing to 34 s.", "Together these used 28 vCPU-minutes."]}}